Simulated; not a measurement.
{"formula": "K3NbSe4", "space_group": "Pnma", "property": "point defect", "of": {"defect": "interstitial H"}, "method": {"name": "DD-RSH-CAM supercell at one k-point, with the atoms held where r²SCAN+rVV10 left them after a search in PBEsol, and corrected for its size", "program": "VASP 6.6.1, with our DFT code for the band gap and the permittivities, and pydefect 0.10.1 for the correction", "known_error": "Hydrogen's levels were 0.13 eV from measured ones on average in eight semiconductors."}, "notes": ["Charges from +1 to −1 were calculated, in a supercell of 64 atoms whose images lie 13.6 Å apart. There, at one mean-value k-point, away from Γ, VASP relaxed eleven defect structures with PBEsol, and then, with r²SCAN+rVV10, the best at each charge that the defect held. A relaxation stops, often at its first step in the second functional, once it is predicted to gain under 4 meV more in the first or 8 meV in the second, and that gain is counted. One that runs out of steps may have up to 50 meV left. The size correction (after Kumagai and Oba) uses a static permittivity of 6.9 to 10.8 by axis.", "VASP then ran DD-RSH-CAM on three of the defect's structures and on the perfect cell, with the atoms held. Those are the states that were stable in r²SCAN or might become so, and the hybrid hasn't tested any other charge. The valence-band top is the perfect cell's highest level, moved by r²SCAN's step from its k-point to the true top, and the gap of 3.6 eV is DD-RSH-CAM's by our DFT code. DD-RSH-CAM's share of exact exchange falls from 100% at short range to 24% at long range, which is the inverse of the crystal's electronic permittivity, and is half way between at 0.4 Å. Where a band edge is made of d levels whose shell isn't full, DD-RSH-CAM's gap can be far too wide: by 1 to 3 eV in the monoxides from MnO to NiO (Liu et al., 2020, J. Phys.: Condens. Matter 32, 015502). In our tests it is 0.7 eV too wide in TiO₂, whose shell is empty, and in LiCoO₂, whose cobalt has no moment, it is 6.5 eV where HSE06 gives 4.2.", "Only its likeliest places were calculated, so a lower one may have been missed. Only the nearest neighbours are listed, so longer bonds may be left out.", "The remaining notes are on the crystal's structure and ground state.", "The gap in r²SCAN+rVV10 is typically 20 to 30% too narrow, by our tests."], "caution": "Some of these results are doubtful; see the notes after them.", "structure": {"cell": {"a": 9.597, "b": 11.005, "c": 9.659}, "sites": [["K", "4c", 0.1298, 0.25, 0.0886], ["K", "8d", 0.0562, 0.5457, 0.2923], ["Nb", "4c", 0.2122, 0.25, 0.5156], ["Se", "4c", 0.19, 0.25, 0.7624], ["Se", "4c", 0.4824, 0.25, 0.0848], ["Se", "8d", 0.1657, 0.5698, 0.9479]], "relaxed_in": "r²SCAN+rVV10", "starting_structure": "a calculated one from the Materials Project"}, "values": {"host_band_gap_eV": 3.59, "stable_charges": [1, 0, -1], "transition_levels": [{"charges": "+1/0", "above_valence_band_eV": 2.14, "below_conduction_band_eV": 1.44}, {"charges": "0/-1", "above_valence_band_eV": 2.31, "below_conduction_band_eV": 1.27}]}, "ground_state": {"method": "r²SCAN+rVV10", "program": "our DFT code", "energy_above_hull_meV_per_atom": 0, "magnetic_order": "none"}, "notes_on_the_results": {"notes": ["As the Fermi level rises through the gap, the defect's charge goes from +1 to 0, then −1. (+1/0) lies 2.14 eV above the valence-band top and 1.44 eV below the conduction-band bottom. (0/−1) lies 2.31 eV above the valence-band top and 1.27 eV below the conduction-band bottom.", "Counting from the valence-band top, the study from r²SCAN+rVV10's energies, in HSE06's gap of 2.7 eV, has (+1/−1) at 1.58 eV. That puts (+1/−1) 1.08 eV below HSE06's conduction-band bottom.", "At a charge of +1, it has 1 Se at 1.54 Å. At a charge of 0, with one unpaired electron and 83% of the atoms' spin on one Nb, it has 1 Se at 1.56 Å. At a charge of −1, it has 1 Nb at 1.83 Å.", "At a charge of 0, DD-RSH-CAM leaves a force of 0.8 eV/Å, net of any in the perfect cell, on an atom, so that state might gain up to some tenths of an eV by relaxing.", "The charge 0 is stable by only 0.08 eV, which is within this method's error, so it may not be stable at all."]}, "run_times": {"this_property": ["Our DFT code, r²SCAN DFPT permittivity and Born charges with their ground state (32 atoms, 3×3×3 k-mesh, further k-points of its own for the field's response): 2.6 min on 16 vCPUs (Intel Xeon).", "Our DFT code, RPA@r²SCAN dielectric matrix at one q-point with its ground state (32 atoms, 1 k-point, 4,256 empty bands, 100 eV screening cutoff): 6.0 min on 16 vCPUs (Intel Xeon).", "Our DFT code, DD-RSH-CAM single point (32 atoms, 4 k-points): 2.7 min on 32 vCPUs (AMD EPYC).", "Our DFT code, r²SCAN single point (32 atoms, 8 k-points): 24 s on 4 vCPUs (AMD EPYC).", "Our DFT code, r²SCAN single point (32 atoms, 36 k-points): 13 s on 16 vCPUs (AMD EPYC).", "Our DFT code, r²SCAN single point with band energies, 2 runs (32 atoms): 9 s (3×3×3 k-mesh, bands at 4 k-points) and 27 s (8 k-points, bands at 46 k-points) on 16 vCPUs (AMD EPYC).", "Our DFT code, r²SCAN single point with band energies (32 atoms, 8 k-points, bands at 4 k-points): 27 s on 4 vCPUs (AMD EPYC).", "Our DFT code, HSE06 single point (32 atoms, 4 k-points): 3.0 min on 32 vCPUs (Intel Xeon).", "Our DFT code, r²SCAN DFPT Γ-point phonons, permittivity and Born charges with their ground state (32 atoms, 3×3×3 k-mesh, further k-points of its own for the field's response): 7.2 min on 16 vCPUs (Intel Xeon).", "pydefect, finite-size charge corrections, 13 runs: 2 to 5 s each on 4 vCPUs (AMD EPYC), summing to 38 s.", "Its runs, timed or not, include those on the perfect crystal, and the semilocal search for the defect's structures."]}}